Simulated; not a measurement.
{"title": "Ge₂H₆(g) → Ge₂H₅* + H*, at two bonded surface atoms (bare Si and bare Si) on otherwise H-covered Si(110)", "sort": "dissociative adsorption", "process": "epitaxy on Si from the vapour, or its doping, pretreatment or contamination", "equation": "Ge₂H₆(g) → Ge₂H₅* + H*", "surface": "H-covered Si(110): unreconstructed. Each dangling bond bears H, except at the reacting site. The site is two bonded surface atoms (Si and Si), which are bare. What it costs to uncover a site isn't counted. In the equation, * marks a group on the surface.", "molecules": ["digermane"], "series": [{"series": "dissociative adsorption, as the reaction changes (crystal: Si; face: (110); cover of the other sites: H; at two bonded surface atoms (bare Si and bare Si))", "what_changes": "the reaction", "here": "Ge₂H₆(g) → Ge₂H₅* + H*"}, {"series": "dissociative adsorption, as the face changes (reaction: Ge₂H₆(g) → Ge₂H₅* + H*; crystal: Si; cover of the other sites: H)", "what_changes": "the face", "here": "(110), at two bonded surface atoms (bare Si and bare Si)"}, {"series": "dissociative adsorption, as the crystal changes (reaction: Ge₂H₆(g) → Ge₂H₅* + H*; face: (110); cover of the other sites: H; site: two bonded surface atoms)", "what_changes": "the crystal", "here": "Si, at two bonded surface atoms (bare Si and bare Si)"}, {"series": "dissociative adsorption, as the site changes (reaction: Ge₂H₆(g) → Ge₂H₅* + H*; crystal: Si; face: (110); cover of the other sites: H)", "what_changes": "the site", "here": "at two bonded surface atoms (bare Si and bare Si)"}], "method": {"slab": "The slab has 5 atomic layers, and was built at the bulk's r²SCAN+rVV10 lattice constants. Its lowest layer is held, as is the underside's ending of H. The top's reconstruction and cover were chosen, and weren't tested against others. For this record DFT relaxed all but the 24 held atoms of the slab's 82 (Si₆₀H₂₂), in a periodic cell of 11.53 by 10.87 Å at 90° (1.25 nm²) that is 27.5 Å high.", "dft": "Plane-wave PAW DFT in our DFT code, with a cutoff of 510 eV (around which the plane waves fade out), a 2×2 mesh of k-points shifted from Γ by 0.5 and 0.5 of a step, Gaussian smearing of 0.02 eV and a dipole correction. Each gas is one molecule in a box, at the same cutoff. Structures were converged on r²SCAN+rVV10's own forces, to 0.03 eV/Å unless a doubt says otherwise, by our optimiser, in which a learned potential only chooses the next point. Each energy is then a single point with a search for lower electronic states, magnetic ones included. The values in HSE06-D3(BJ), rev-vdW-DF2 and RPBE are such single points on r²SCAN+rVV10's structures, and not those methods' own minima or saddles. RPBE has no dispersion term, so can put a state that dispersion binds, as it does a large adsorbed molecule, far too high.", "search": "Paths were searched with the potential PET-MAD (PET-MAD-S 1.6, learned from r²SCAN without spin), with D3(BJ) added. From 2 choices of reacting atoms it relaxed 148 poses with the bonds half made, tried to climb from 25 of them to saddles, and drove the bonds from 10 other starts, and found 16 paths, repeats included. 6 of the lowest paths were then tried in DFT. The record gives one that runs downhill from the gas if there is one, and otherwise the lowest, preferring those without side reactions. Each saddle has a negative curvature in DFT, and was followed down on both sides. A lower path, or another reaction altogether, may exist. Any barrier between the gas and the path's start wasn't searched for in DFT.", "clusters": "A value “on a cluster” is the slab's in HSE06-D3(BJ), plus the named method's less HSE06-D3(BJ)'s on H18Ge2Si6, which is cut from each structure around the reacting atoms, with H on its 10 cut bonds. A gas is its own cluster. Those runs are our DFT code's, all-electron and scalar-relativistic, with the functionals in x2c-TZVPPall with added diffuse functions, and with no counterpoise correction. CCSD(T) is on restricted Hartree–Fock orbitals, with a frozen core and frozen natural orbitals, in x2c-TZVPPall, and MP2 adds the step to x2c-QZVPPall with diffuse functions, without extrapolating. Whatever the cluster leaves out, such as most of a molecule's binding by dispersion, stays the hybrid's. As a test of the cut, the change from r²SCAN+rVV10 to HSE06-D3(BJ) in the barrier differs by 0.04 eV between cluster and slab, or 11% of that value.", "zero_point_terms": "They are harmonic, from the vibrations of 16 atoms at and around the reacting bonds, with all the others held. Each is for r²SCAN+rVV10's own states, and needn't suit a method whose value is between others.", "warnings": "The optimiser's points go through the program's interface for dynamics, which can warn of a trajectory's energy whenever the search jumps to an unrelated structure. A real change of electronic state at a given structure shows against its single point, and is then listed as a doubt."}, "known_errors": ["This sort of step missed our check against measurements. Against 3 measured activation energies of hydrides' and HCl's sticking on Si(001) and Ge(001), with zero-point terms added and the lowest of our mechanisms for each, r²SCAN+rVV10 was off by 0.33 eV on average (98% of their mean size), and too low in each. On the same structures the error was 0.26 eV (77%) in HSE06-D3(BJ), 0.21 eV (62%) in rev-vdW-DF2, 0.19 eV (57%) in RPBE. An apparent activation energy of sticking is only a rough measure of the saddle's energy from the gas.", "In 94 random steps of this kind, a second search with two to four times the tries found a path more than 0.1 eV lower, or one with no barrier, in 6, where barriers averaged 1.0 eV. Six slower ones hadn't ended, and neither search can find a mechanism that wasn't among its routes.", "On our structures, mostly of non-metals, VASP's single points repeated 133 of r²SCAN+rVV10's barriers to 0.008 eV on average (1% of their mean size), and 159 reaction energies to 0.012 eV (1%). A finer k-mesh moved such values by under 0.01 eV on average (under 1%), and by 0.17 eV at most.", "Energies are electronic ones, extrapolated to no smearing, with no zero-point, thermal or entropy terms and no spin–orbit coupling. They hold for this slab and coverage, and the slab's size wasn't varied for this case."], "doubts": ["Some of these results are doubtful; see the notes after them."], "reacting_bonds": {"site_and_mechanism": "Ge₂H₅ goes to a surface Si atom and H to the other", "bonds_to_form": ["Ge84–Si5", "H85–Si2"], "bonds_to_break": ["Ge84–H85"]}, "outcome": "One saddle was found on the path.", "values": [{"quantity": "barrier", "definition": "The energy of the saddle less that of the path's start.", "eV": {"r²SCAN+rVV10": 0.36, "CCSD(T) on a cluster": 0.58, "HSE06-D3(BJ)": 0.42, "rev-vdW-DF2": 0.3, "RPBE": 0.27, "ωB97M-V on a cluster": 0.68}, "agreement": "The slab's 3 methods with dispersion span 0.12 eV, or 33% of r²SCAN+rVV10's value.", "zero_point_term_to_add_eV": {"r²SCAN+rVV10": -0.09}}, {"quantity": "saddle's energy from the gas", "definition": "The energy of the saddle less that of the reactants apart. It's negative where the saddle lies below the gas's level.", "eV": {"r²SCAN+rVV10": -0.19, "CCSD(T) on a cluster": 0.05, "HSE06-D3(BJ)": -0.27, "rev-vdW-DF2": -0.21, "RPBE": 0.42, "ωB97M-V on a cluster": 0.08}, "agreement": "The slab's 3 methods with dispersion agree on the sign, and span 0.08 eV, or 42% of r²SCAN+rVV10's value. RPBE, without dispersion, has the opposite sign to r²SCAN+rVV10. CCSD(T) on a cluster has the opposite sign to r²SCAN+rVV10. ωB97M-V on a cluster has the opposite sign to r²SCAN+rVV10.", "zero_point_term_to_add_eV": {"r²SCAN+rVV10": -0.07}}, {"quantity": "reverse barrier, with further reactions", "definition": "The energy of the saddle less that of the path's end. It isn't that of the equation as written, since other bonds have changed too (in the path's end, Si5–H86 formed, and Ge84–H86 parted).", "eV": {"r²SCAN+rVV10": 1.19, "CCSD(T) on a cluster": 1.45, "HSE06-D3(BJ)": 1.24, "rev-vdW-DF2": 1.12, "RPBE": 1.07, "ωB97M-V on a cluster": 1.52}, "agreement": "The slab's 3 methods with dispersion span 0.12 eV, or 10% of r²SCAN+rVV10's value.", "zero_point_term_to_add_eV": {"r²SCAN+rVV10": -0.08}}, {"quantity": "largest rise", "definition": "Each method's own largest rise from one state to a later one, between the reactants and the products, among the states that it calculated. In r²SCAN+rVV10 it's from the path's start to the saddle.", "eV": {"r²SCAN+rVV10": 0.36, "CCSD(T) on a cluster": 0.58, "HSE06-D3(BJ)": 0.42, "rev-vdW-DF2": 0.3, "RPBE": 0.42, "ωB97M-V on a cluster": 0.68}, "agreement": "The slab's 3 methods with dispersion span 0.12 eV, or 33% of r²SCAN+rVV10's value.", "zero_point_term_to_add_eV": {"r²SCAN+rVV10": -0.09}}, {"quantity": "adsorption energy", "definition": "The energy of the path's start less that of the reactants apart. It's negative where the gas binds, before it reacts. Only places near the reacting sites were searched.", "eV": {"r²SCAN+rVV10": -0.54, "CCSD(T) on a cluster": -0.53, "HSE06-D3(BJ)": -0.69, "rev-vdW-DF2": -0.52, "RPBE": 0.16, "ωB97M-V on a cluster": -0.6}, "agreement": "The slab's 3 methods with dispersion agree on the sign, and span 0.17 eV, or 31% of r²SCAN+rVV10's value. RPBE, without dispersion, has the opposite sign to r²SCAN+rVV10.", "zero_point_term_to_add_eV": {"r²SCAN+rVV10": 0.02}}, {"quantity": "reaction energy, with further reactions", "definition": "The energy of the path's end less that of the reactants apart. It's negative where the step releases energy. The product is the minimum in which this path ends, and may not be the lowest. It isn't that of the equation as written, since other bonds have changed too (in the path's end, Si5–H86 formed, and Ge84–H86 parted).", "eV": {"r²SCAN+rVV10": -1.38, "CCSD(T) on a cluster": -1.4, "HSE06-D3(BJ)": -1.51, "rev-vdW-DF2": -1.33, "RPBE": -0.64, "ωB97M-V on a cluster": -1.44}, "agreement": "The slab's 3 methods with dispersion agree on the sign, and span 0.18 eV, or 13% of r²SCAN+rVV10's value. RPBE, without dispersion, has the same sign as r²SCAN+rVV10.", "zero_point_term_to_add_eV": {"r²SCAN+rVV10": 0.01}}, {"quantity": "reaction energy to the lowest product found", "definition": "The same equation's energy, to the lowest product of a separate search over sites and conformers, which a learned potential proposed and DFT relaxed. No path to that product was calculated. This case's series take this value. Its route or site, before it relaxed: Ge₂H₅ goes to a surface Si atom and H to the other. In it Si2 is bonded to Si5, Si4, Si14 and Ge84; Si5 is bonded to H85, Si17, Si2 and Si3; Ge84 is bonded to H87, H86, Si2 and Ge83; H85 is bonded to Si5.", "eV": {"r²SCAN+rVV10": -2.65, "HSE06-D3(BJ)": -2.78, "rev-vdW-DF2": -2.42, "RPBE": -1.78}, "agreement": "The slab's 3 methods with dispersion agree on the sign, and span 0.36 eV, or 14% of r²SCAN+rVV10's value. RPBE, without dispersion, has the same sign as r²SCAN+rVV10."}], "rate_constants": {"about": "log₁₀ of rates in s⁻¹ over one saddle at one site, by harmonic transition-state theory. Each takes its method's energies, and r²SCAN+rVV10's quantum vibrations of the atoms that the zero-point terms cover, with those under 50 cm⁻¹ raised to that. The spread is that of the methods with dispersion. It isn't the whole error, since tunnelling, other paths, anharmonic motion and the other atoms' entropy are left out. None is given where a barrier is too low for the theory, or from a molecule that the method binds by under 3kT. They haven't been checked against measurements, and aren't rates of growth or etching.", "tables": [{"of": "From the gas over the saddle. It's for a free site and an ideal gas at 1 Torr, and holds while adsorbed molecules mostly desorb again. None is given where they would mostly fill the site.", "rates": [{"celsius": 400, "log10_per_second": {"r²SCAN+rVV10": 2.9, "CCSD(T) on a cluster": 1.2, "HSE06-D3(BJ)": 3.6, "rev-vdW-DF2": 3.1, "RPBE": -1.6, "ωB97M-V on a cluster": 1.0}, "spread_in_decades": 2.6}, {"celsius": 600, "log10_per_second": {"r²SCAN+rVV10": 2.7, "CCSD(T) on a cluster": 1.3, "HSE06-D3(BJ)": 3.2, "rev-vdW-DF2": 2.8, "RPBE": -0.8, "ωB97M-V on a cluster": 1.2}, "spread_in_decades": 2.0}, {"celsius": 800, "log10_per_second": {"r²SCAN+rVV10": 2.6, "CCSD(T) on a cluster": 1.5, "HSE06-D3(BJ)": 3.0, "rev-vdW-DF2": 2.7, "RPBE": -0.3, "ωB97M-V on a cluster": 1.4}, "spread_in_decades": 1.6}, {"celsius": 1000, "log10_per_second": {"r²SCAN+rVV10": 2.6, "CCSD(T) on a cluster": 1.6, "HSE06-D3(BJ)": 2.9, "rev-vdW-DF2": 2.7, "RPBE": 0.1, "ωB97M-V on a cluster": 1.5}, "spread_in_decades": 1.4}]}, {"of": "From the path's start over the saddle. The molecule can desorb instead, so this doesn't rank gases by how readily they react.", "rates": [{"celsius": 400, "log10_per_second": {"r²SCAN+rVV10": 10.5, "CCSD(T) on a cluster": 8.9, "HSE06-D3(BJ)": 10.0, "rev-vdW-DF2": 10.9, "RPBE": null, "ωB97M-V on a cluster": 8.2}, "spread_in_decades": 2.7}, {"celsius": 600, "log10_per_second": {"r²SCAN+rVV10": 11.0, "CCSD(T) on a cluster": 9.8, "HSE06-D3(BJ)": 10.7, "rev-vdW-DF2": 11.4, "RPBE": null, "ωB97M-V on a cluster": 9.2}, "spread_in_decades": 2.2}, {"celsius": 800, "log10_per_second": {"r²SCAN+rVV10": 11.4, "CCSD(T) on a cluster": 10.3, "HSE06-D3(BJ)": 11.0, "rev-vdW-DF2": 11.6, "RPBE": null, "ωB97M-V on a cluster": 9.9}, "spread_in_decades": 1.7}, {"celsius": 1000, "log10_per_second": {"r²SCAN+rVV10": 11.6, "CCSD(T) on a cluster": 10.7, "HSE06-D3(BJ)": 11.3, "rev-vdW-DF2": 11.8, "RPBE": null, "ωB97M-V on a cluster": 10.3}, "spread_in_decades": 1.5}]}]}, "notes": ["HSE06-D3(BJ)'s values, and those on a cluster that build on them, are less sure, since the program warned of the path's start and the saddle (dispersion reference change)."], "states": {"about": "All of these are r²SCAN+rVV10's, unless a key names another method. An atom's number is its place in the cell, and a bonded neighbour is any atom within about 1.3 times the sum of the covalent radii, which at a saddle can be a mere contact. Energies count from the surface before the step, with any arriving gas far away. An imaginary wavenumber is from DFT's curvature along a direction that the optimiser's model gave, so its size is a lower limit. Stiff vibrations are the harmonic ones above 1300 cm⁻¹, of the atoms around the reacting bonds alone. Bader's charges are left out where their basins were doubtful, and on a slab with covalent bonds between like atoms, where their signs can mislead. Löwdin's are on another scale, and are too positive by the electrons that their orbitals miss, as their mean shows. A slab's gap and edges are those of the whole thin slab at its k-points, surface states and underside included, so they aren't the material's own. Those points omit Γ, so they can overstate even the slab's gap, and serve only to compare states. Where a molecule has no bound empty level, its LUMO is a state of its box. The dipole is the whole cell's, and is positive where its positive end is on top.", "in_order": [{"state": "the surface before the step", "is": "a minimum", "stiff_vibrations_per_cm": [2136, 2160], "bonded_neighbours_Å": {"Si2": "Si5 2.28, Si4 2.37, Si14 2.41", "Si5": "Si2 2.28, Si17 2.32, Si3 2.34"}, "loewdin_charges_e": {"Si2": -0.14, "Si5": 0.22, "mean of all atoms": 0.04}, "gap_eV": {"r²SCAN+rVV10": 1.0, "HSE06-D3(BJ)": 1.41}, "band_edges_from_the_vacuum_eV": {"r²SCAN+rVV10": {"highest_filled": -5.14, "lowest_empty": -4.15}, "HSE06-D3(BJ)": {"highest_filled": -5.35, "lowest_empty": -3.94}}, "dipole_e_Å": -0.07}, {"state": "the arriving gas", "is": "a molecule of Ge₂H₆", "lengths_Å": {"Ge84–H85": 1.52}, "stiff_vibrations_per_cm": [2136, 2141, 2145, 2146, 2155, 2156], "bonded_neighbours_Å": {"Ge84": "H86 1.52, H87 1.52, H85 1.52, Ge83 2.40", "H85": "Ge84 1.52"}, "loewdin_charges_e": {"Ge84": 0.28, "H85": -0.04, "mean of all atoms": 0.04}, "homo_lumo_gap_eV": {"r²SCAN+rVV10": 6.99, "HSE06-D3(BJ)": 7.16}}, {"state": "the path's start", "is": "a minimum", "energy_eV": -0.54, "lengths_Å": {"Ge84–Si5": 3.14, "H85–Si2": 3.33, "Ge84–H85": 1.52}, "stiff_vibrations_per_cm": [1702, 2110, 2128, 2139, 2144, 2161, 2166, 2182], "bonded_neighbours_Å": {"Si2": "Si5 2.32, Si4 2.38, Si14 2.39", "Si5": "H86 1.84, Si2 2.32, Si17 2.35, Si3 2.35", "Ge84": "H87 1.52, H85 1.52, H86 1.61, Ge83 2.41", "H85": "Ge84 1.52"}, "loewdin_charges_e": {"Si2": -0.21, "Si5": 0.23, "Ge84": 0.35, "H85": 0.0, "mean of all atoms": 0.04}, "gap_eV": {"r²SCAN+rVV10": 1.27, "HSE06-D3(BJ)": 1.7}, "dipole_e_Å": 0.35, "other_bonds_since_the_reactants": "Si5–H86 formed"}, {"state": "the saddle", "is": "a saddle", "energy_eV": -0.19, "lengths_Å": {"Ge84–Si5": 2.97, "H85–Si2": 1.88, "Ge84–H85": 1.74}, "angles_deg": {"H85–Ge84–Si5": 65, "Ge84–H85–Si2": 134}, "imaginary_wavenumber_per_cm": 498, "stiff_vibrations_per_cm": [1515, 2019, 2108, 2113, 2130, 2151, 2158], "bonded_neighbours_Å": {"Si2": "H85 1.88, Si5 2.33, Si4 2.36, Si14 2.37", "Si5": "H86 1.66, Si2 2.33, Si17 2.33, Si3 2.35, Ge84 2.97", "Ge84": "H87 1.55, H86 1.73, H85 1.74, Ge83 2.46, Si5 2.97", "H85": "Ge84 1.74, Si2 1.88"}, "loewdin_charges_e": {"Si2": -0.14, "Si5": 0.23, "Ge84": 0.24, "H85": 0.01, "mean of all atoms": 0.04}, "gap_eV": {"r²SCAN+rVV10": 1.54, "HSE06-D3(BJ)": 1.95}, "dipole_e_Å": 0.19, "other_bonds_since_the_reactants": "Si5–H86 formed"}, {"state": "the path's end", "is": "a minimum", "energy_eV": -1.38, "lengths_Å": {"Ge84–Si5": 2.63, "H85–Si2": 1.49, "Ge84–H85": 3.58}, "stiff_vibrations_per_cm": [1458, 1917, 2085, 2101, 2118, 2149, 2162, 2168], "bonded_neighbours_Å": {"Si2": "H85 1.49, Si5 2.34, Si4 2.34, Si14 2.35", "Si5": "H86 1.62, Si2 2.34, Si3 2.34, Si17 2.38, Ge84 2.63", "Ge84": "H87 1.58, H86 1.83, Ge83 2.47, Si5 2.63", "H85": "Si2 1.49"}, "loewdin_charges_e": {"Si2": 0.15, "Si5": 0.19, "Ge84": -0.01, "H85": -0.04, "mean of all atoms": 0.04}, "gap_eV": {"r²SCAN+rVV10": 2.02, "HSE06-D3(BJ)": 2.45}, "dipole_e_Å": -0.2, "other_bonds_since_the_reactants": "Si5–H86 formed, and Ge84–H86 parted"}]}, "structures": {"about": "Positions in Å of the reacting groups and the atoms that hold them, with the vacuum along +z. The slab is periodic in its plane, so two bonded atoms may be printed a cell apart. The minima and saddles are r²SCAN+rVV10's.", "the path's start": "Si2 3.79 1.11 15.19; Si3 7.67 1.37 14.85; Si4 2.01 2.65 14.87; Si5 5.59 2.45 14.60; Si14 3.86 0.06 13.05; Si17 5.75 4.11 12.95; Ge83 5.28 5.65 18.58; Ge84 5.99 3.62 17.48; H85 5.23 2.37 17.92; H86 5.66 3.73 15.91; H87 7.49 3.39 17.53; H88 5.78 6.87 17.83; H89 3.77 5.66 18.71; H90 5.92 5.59 19.97", "the saddle": "Si2 3.83 1.22 15.06; Si3 7.69 1.37 14.86; Si4 2.00 2.68 14.87; Si5 5.69 2.57 14.66; Si14 3.83 0.00 13.02; Si17 5.77 4.13 12.93; Ge83 4.93 5.18 18.66; Ge84 5.17 3.00 17.55; H85 4.27 1.69 16.83; H86 5.66 3.57 15.99; H87 6.60 2.53 17.94; H88 5.84 6.25 18.08; H89 3.48 5.65 18.58; H90 5.29 4.94 20.12", "the path's end": "Si2 3.82 1.35 14.89; Si3 7.71 1.36 14.89; Si4 1.92 2.72 14.88; Si5 5.76 2.66 14.89; Si14 3.84 0.00 12.96; Si17 5.77 4.07 12.98; Ge83 5.14 5.11 18.44; Ge84 5.95 2.98 17.50; H85 3.83 0.47 16.09; H86 5.81 3.90 15.93; H87 7.44 3.47 17.43; H88 5.69 6.40 17.83; H89 3.62 5.22 18.47; H90 5.62 5.06 19.90"}, "notes_on_the_results": {"doubts": ["At the path's end one of a fragment's own H atoms bridges to its site. The equation's product has no such bridge, and the way on to it wasn't calculated.", "By the path's end, Si5–H86 formed, and Ge84–H86 parted too. The equation doesn't show that, and the energies include it."]}, "run_times": ["relaxations with the learned potential PET-MAD and D3(BJ) (82 atoms): 29 s on 8 vCPUs (AMD EPYC).", "search for the step's paths with the learned potential PET-MAD and D3(BJ) (90 atoms): 3,120 s on 16 vCPUs (AMD EPYC).", "r²SCAN+rVV10 relaxation in our DFT code, with the learned potential PET-MAD choosing the steps, 6 runs (82 to 90 atoms): 39 to 80 s each on 16 vCPUs (AMD EPYC, Intel Xeon).", "r²SCAN+rVV10 single point in our DFT code, with a search for lower electronic states, 9 runs (82 to 90 atoms): 81 to 138 s each on 16 vCPUs (AMD EPYC, Intel Xeon).", "r²SCAN+rVV10 relaxation of a molecule in our DFT code, with the learned potential PET-MAD choosing the steps (8 atoms): 21 s on 8 vCPUs (AMD EPYC).", "r²SCAN+rVV10 single point of a molecule in our DFT code, with a search for lower electronic states (8 atoms): 20 s on 8 vCPUs (AMD EPYC).", "r²SCAN+rVV10 search for saddles and their ends in our DFT code, with the learned potential PET-MAD choosing the steps (90 atoms): 1,137 s on 16 vCPUs (AMD EPYC).", "rev-vdW-DF2 single point of a molecule in our DFT code, with a search for lower electronic states (8 atoms): 14 s on 8 vCPUs (AMD EPYC).", "RPBE single point of a molecule in our DFT code, with a search for lower electronic states (8 atoms): 6 s on 8 vCPUs (AMD EPYC).", "HSE06-D3(BJ) single point of a molecule in our DFT code, with a search for lower electronic states (8 atoms): 18 s on 8 vCPUs (AMD EPYC).", "rev-vdW-DF2 single point in our DFT code, with a search for lower electronic states, 2 runs (82 to 90 atoms): 45 to 61 s each on 16 vCPUs (AMD EPYC).", "RPBE single point in our DFT code, with a search for lower electronic states, 2 runs (82 to 90 atoms): 38 to 52 s each on 16 vCPUs (AMD EPYC).", "HSE06-D3(BJ) single point in our DFT code, with a search for lower electronic states, 2 runs (82 to 90 atoms): 13 to 14 s each on one H200.", "rev-vdW-DF2 single points on 3 structures in our DFT code, with a search for lower electronic states (90 atoms): 245 s on 16 vCPUs (AMD EPYC).", "RPBE single points on 3 structures in our DFT code, with a search for lower electronic states (90 atoms): 139 s on 16 vCPUs (AMD EPYC).", "HSE06-D3(BJ) single points on 3 structures in our DFT code, with a search for lower electronic states (90 atoms): 49 s on one H200.", "r²SCAN+rVV10 force constants by finite differences in our DFT code, 4 runs (82 to 90 atoms): 237 to 927 s each on 16 vCPUs (AMD EPYC).", "r²SCAN+rVV10 force constants by finite differences in our DFT code (8 atoms): 106 s on 8 vCPUs (AMD EPYC).", "search for the lowest product with the learned potential PET-MAD and D3(BJ) (90 atoms): 167 s on 16 vCPUs (Intel Xeon).", "ωB97M-V single point in our DFT code, with a search for lower electronic states (90 atoms): 42 s on one H200.", "single points of a molecule or a capped cluster in HSE06-D3(BJ), ωB97M-V, r²SCAN+rVV10, in a triple-zeta basis, in our DFT code, 5 runs (8 to 26 atoms): 7 to 56 s each on 8 vCPUs (AMD EPYC).", "CCSD(T) of a molecule or a capped cluster in a triple-zeta basis, with MP2 in a quadruple-zeta one, in our DFT code (18 atoms): 57 s on 16 vCPUs (AMD EPYC).", "CCSD(T) of a molecule or a capped cluster in a triple-zeta basis, with MP2 in a quadruple-zeta one, in our DFT code (8 atoms): 20 s on 8 vCPUs (AMD EPYC).", "CCSD(T) of a molecule or a capped cluster in a triple-zeta basis, with MP2 in a quadruple-zeta one, in our DFT code, 3 runs (26 atoms): 154 to 283 s each on 32 vCPUs (Intel Xeon)."]}